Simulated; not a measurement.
{"formula": "GaRhO3", "space_group": "R-3c", "property": "random alloy", "of": {"alloy": "(Ga1-xRhx)2O3", "x": 0.5}, "method": {"name": "r²SCAN on a special quasirandom cell of 120 atoms, at 0 K and without the entropy of mixing; the gap is HSE06's without spin–orbit coupling, self-consistent on one k-point, plus what a dense mesh adds in the end members, and with degenerate band edges averaged", "program": "The DFT code, and icet 4.0 for the arrangement"}, "notes": ["The distances are means over each shared site's 6 nearest atoms.", "The formation energy is relative to fcc Rh, α-Ga and O₂ molecules.", "Coordinates of k are in the reciprocal axes of the conventional cell."], "caution": "Some of these results are doubtful; see the notes after them.", "values": {"band_gap_eV": 3.15, "band_gap_with_spin_orbit_eV": 3.14, "gap_type": null, "bowing_at_this_x_eV": null, "end_members_gaps_in_this_structure_eV": {"Ga2O3": 4.62, "Rh2O3": 2.53}, "mixing_energy_meV_per_atom": 23.8, "interaction_parameter_eV_per_shared_site": 0.238, "formation_energy_eV_per_atom": -1.454, "density_g_per_cm3": 7.22, "volume_Å3_per_atom": 10.15, "volume_above_vegards_law_percent": 0.5, "mean_nearest_neighbour_distances_Å": {"Ga–O": 2.01, "Rh–O": 2.05}}, "structure": {"cell": {"a": 5.074, "c": 13.654}, "sites": [[{"Ga": 0.5, "Rh": 0.5}, "12c", 0, 0, 0.1485], ["O", "18e", 0.3026, 0, 0.25]], "relaxed_in": "r²SCAN", "starting_structure": "one between the relaxed Ga2O3 and Rh2O3, both begun in the structure of Ga2O3, which is a measured one from the Crystallography Open Database"}, "ground_state": {"method": "r²SCAN", "program": "dft", "energy_above_hull_meV_per_atom": 48}, "notes_on_the_results": {"notes": ["The valence top has only 15% of its weight near k = (0.17, 0.17, 0) and the conduction bottom has only 21% of its weight at Γ, unlike an end member's, so the gap counts as neither direct nor indirect. It may be narrower in a larger cell.", "The bowing has no value, since a band edge is unlike the end members'. Taken as they stand, the gaps would give 2.40 eV.", "That figure is of the gap from near k = (0.17, 0.17, 0) to Γ, which is 4.62 eV in Ga2O3 and 2.87 in Rh2O3.", "Among measured and predicted phases the hull is of GaRhO3 (P6_3/mmc), and lies 24 meV per atom below the end members in this structure, from which the mixing energy is taken.", "The structure is the supercell's average, in Ga2O3's symmetry, and the atoms lie up to 0.12 Å from its sites. A learned potential took the relaxation's first steps, and DFT finished it.", "The crystal lies 48 meV per atom above another structure of this formula, one from our own calculations in space group P6_3/mmc. That structure has a formation energy of −1.503 eV per atom and 10.4 Å³ per atom, and is listed with 10 atoms in its primitive cell. On its own mesh of k-points, that structure's gap is 1.9 eV in r²SCAN."], "on_the_method": {"known_error": "In our tests on 13 compounds of Ru, Rh or Os without moments, to which it gave under 2.3 eV, HSE06's gap was always wider than the measured one, by 0.35 eV on average."}}, "run_times": {"this_property": ["r²SCAN single point, 9 runs (10 atoms): from 5 s (98 k-points, spin-polarised) to 11 s (8×8×8 k-mesh) on 4 vCPUs, summing to 70 s.", "r²SCAN relaxation, 3 runs (10 atoms): from 6 s (98 k-points, 5 steps) to 12 s (6×6×6 k-mesh, 6 steps) on 4 vCPUs, summing to 24 s.", "r²SCAN relaxation (120 atoms, 2×2×2 k-mesh, 5 steps): 86 s on 16 vCPUs (AMD EPYC).", "r²SCAN single point with band energies, 7 runs (10 atoms): from 4 s (98 k-points, bands at 24 k-points) to 12 s (6×6×6 k-mesh, bands at 162 k-points) on 4 vCPUs (AMD EPYC), summing to 52 s.", "r²SCAN single point with band energies (120 atoms, 1 k-point, bands at 10 k-points): 49 s on 16 vCPUs (AMD EPYC).", "The learned potential PET-MAD, first guess at the structure, which DFT may not use (10 atoms): 9 s on 4 vCPUs (Intel Xeon).", "The learned potential PET-MAD, relaxations of the shaken end members, with the choice of their supercell (120 atoms): 63 s on 4 vCPUs (AMD EPYC).", "HSE06 single point with band energies, 4 runs (10 atoms, bands at 4 k-points): from 14 s (12 k-points) to 33 s (196 k-points) on 16 vCPUs (AMD EPYC), summing to 79 s.", "icet and the learned potential PET-MAD, search for a special quasirandom structure, and its relaxation to start DFT from (120 atoms): 79 s on 4 vCPUs (AMD EPYC).", "r²SCAN+SOC single point with band energies, 2 runs (10 atoms, 12 k-points, bands at 4 k-points): 11 s each on 4 vCPUs (AMD EPYC).", "HSE06 single point with unfolded bands (120 atoms, 1 k-point, bands at 4 k-points): 37 min on 16 vCPUs (AMD EPYC).", "Together these used 11 vCPU-hours.", "Its runs, timed or not, include those on its pure end members."]}}